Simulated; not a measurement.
{"formula": "LaAuZn4", "space_group": "Cmcm", "property": "electric field gradients and quadrupole couplings", "method": {"name": "r²SCAN", "program": "dft", "known_error": "These runs use's own PAW data, which differ from the ground state's."}, "notes": ["The gradients are for atoms at rest. Vzz is the tensor's principal value of largest size. A coupling is the size of eQVzz/h, for the isotope's tabulated quadrupole moment Q (Stone, IAEA, INDC(NDS)-0833, 2021). A site's number counts its element's sites in the structure's order.", "Spin–orbit coupling is left out, which can move the gradients at and beside Au. In our tests it moved some heavy elements' by next to nothing, and Bi's in Bi₂Se₃ by over half."], "caution": "Some of these results are doubtful; see the notes after them.", "structure": {"cell": {"a": 4.429, "b": 15.751, "c": 6.606}, "sites": [["La", "4c", 0, 0.3728, 0.25], ["Au", "4c", 0, 0.7291, 0.25], ["Zn", "4a", 0, 0, 0], ["Zn", "4c", 0, 0.5669, 0.25], ["Zn", "8f", 0, 0.1654, 0.0625]], "relaxed_in": "r²SCAN", "starting_structure": "a calculated one from the Alexandria database"}, "values": {"sites": {"La": {"Vzz_1e21_V_per_m2": -10.4, "asymmetry": 0.47, "isotope": "139La", "quadrupole_coupling_size_MHz": 51.8, "highest_NQR_line_MHz": 10.8}, "Au": {"Vzz_1e21_V_per_m2": 8.94, "asymmetry": 0.63, "Vzz_axis": "along c", "isotope": "197Au", "quadrupole_coupling_size_MHz": 118, "highest_NQR_line_MHz": 62.9}, "Zn1": {"Vzz_1e21_V_per_m2": -5.03, "asymmetry": 0.76, "isotope": "67Zn", "quadrupole_coupling_size_MHz": 14.8, "highest_NQR_line_MHz": 4.09}, "Zn2": {"Vzz_1e21_V_per_m2": -2.44, "asymmetry": 0.06, "isotope": "67Zn", "quadrupole_coupling_size_MHz": 7.2, "highest_NQR_line_MHz": 2.16}, "Zn3": {"Vzz_1e21_V_per_m2": -3.52, "asymmetry": 0.24, "isotope": "67Zn", "quadrupole_coupling_size_MHz": 10.4, "highest_NQR_line_MHz": 3.08}}}, "ground_state": {"method": "r²SCAN", "program": "dft", "energy_above_hull_meV_per_atom": 108, "magnetic_order": "none"}, "notes_on_the_results": {"notes": ["By Löwdin's projections in the DFT code, Au's d orbitals hold 9.70 electrons, and dxy + dx²−y² − (dxz + dyz)/2 − dz² is −0.03, with z along the axis of Vzz. These counts move charge from anions to cations, so they compare only between sites with like neighbours, and to about 0.03 electron. A positive imbalance makes Vzz more positive, but uneven p orbitals, which aren't counted, often outweigh it.", "The gradient at Au is less sure than the known error says. Those of linear gold(I) were 11 to 38% too small, and those of square-planar gold(III) up to 1.9 mm/s off, most of all where the measured one is near zero.", "At La, Zn1, Zn2 and Zn3, a coarser mesh of k-points may change the gradient by up to a quarter, or by 0.04 × 10²¹ V/m² where it is small."]}, "run_times": {"this_property": ["r²SCAN single point with electric field gradients (12 atoms, 800 k-points): 1.9 min on 4 vCPUs (Intel Xeon).", "r²SCAN single point with electric field gradients on a coarser k-mesh as a check (12 atoms, 384 k-points): 60 s on 4 vCPUs (Intel Xeon).", "r²SCAN single point (12 atoms, 384 k-points): 26 s on 16 vCPUs (Intel Xeon).", "Together these used 19 vCPU-minutes."]}}